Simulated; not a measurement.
{"formula": "Sr3Ga2As4", "space_group": "C2/c", "property": "spin–orbit splittings at the band edges", "method": {"name": "r²SCAN with spin–orbit coupling", "program": "dft", "known_error": "In our tests on 11 semiconductors with no atom heavier than tellurium, r²SCAN's split-off energies were typically 5% under the measured ones (in Carrier and Wei, arXiv:cond-mat/0403409), while its gaps are usually too narrow, and its spin splittings have had only one test against measurement (Sakano et al., arXiv:1205.3005)."}, "notes": ["The bands, and so the gap, were made self-consistent with spin–orbit coupling, with no atom moved.", "The crystal has an inversion, which with time reversal keeps every level twofold, so no band's spins are split.", "Coordinates of k are in the reciprocal axes of the conventional cell."], "caution": "Some of these results are doubtful; see the notes after them.", "structure": {"cell": {"a": 13.494, "b": 10.486, "c": 6.786, "beta": 90.34}, "sites": [["Sr", "4e", 0, 0.1003, 0.25], ["Sr", "8f", 0.1231, 0.3727, 0.9656], ["Ga", "8f", 0.2037, 0.1206, 0.583], ["As", "8f", 0.1169, 0.3249, 0.477], ["As", "8f", 0.1563, 0.0848, 0.9282]], "relaxed_in": "r²SCAN+rVV10", "starting_structure": "a calculated one from the Materials Project"}, "values": {"r²SCAN_gap_without_the_coupling_eV": 1.09, "r²SCAN_gap_with_the_coupling_eV": 1.06, "valence_top_at": "Γ", "conduction_bottom_at": "near k = (0.42, 0, −0.02)", "valence_spin_splitting_meV": 0, "valence_spin_splitting_coefficient_α_eV_Å": 0, "conduction_spin_splitting_meV": 0, "conduction_spin_splitting_coefficient_α_eV_Å": 0}, "ground_state": {"method": "r²SCAN+rVV10", "program": "dft", "energy_above_hull_meV_per_atom": 0, "magnetic_order": "none"}, "notes_on_the_results": {"notes": ["Without the coupling, the valence edge at Γ has three levels within 490 meV. With it, the second pair of levels there lies 400 meV lower than the first, and the third 633 meV lower. The closest fit to one threefold level has a split-off energy of 295 meV. That doesn't count as a value, since levels so far apart may be unrelated, and fit by chance.", "Without the coupling, the conduction edge isn't a threefold level that lies clear of the other bands, so it gets no split-off energy.", "The remaining notes are on the crystal's structure and ground state.", "At its size, the gap in r²SCAN+rVV10 is typically 20 to 40% too narrow, by our tests, and can be under half the real one."]}, "run_times": {"this_property": ["r²SCAN single point (18 atoms, 24 k-points): 7 s on 4 vCPUs (AMD EPYC).", "r²SCAN single point (18 atoms, 90 k-points): 10 s on 16 vCPUs (AMD EPYC).", "r²SCAN single point with band energies (18 atoms, 24 k-points, bands at 65 k-points): 19 s on 16 vCPUs (AMD EPYC).", "r²SCAN single point with band energies, 4 runs (18 atoms, 24 k-points, bands at 15 k-points): 13 to 14 s each on 4 vCPUs (AMD EPYC), summing to 53 s.", "r²SCAN+SOC single point with band energies (18 atoms, 24 k-points, with a search for the band edges over many further k-points): 28 s on 16 vCPUs (Intel Xeon).", "Together these used 19 vCPU-minutes."]}}